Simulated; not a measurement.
{"formula": "Mg5SeS4", "space_group": "I4/mmm", "property": "point defect", "of": {"defect": "Gd on Mg's site", "site": ["Mg", "4e", 0, 0, 0.3964]}, "method": {"name": "HSE06 supercell at one k-point, with the atoms held where r²SCAN left them after a search in PBEsol, and corrected for its size, with the 4f electrons of Gd held in the core, as many as Gd³⁺ has", "program": "VASP 6.6.1, with our DFT code for the band gap and the permittivities, and pydefect 0.10.1 for the correction", "known_error": "This sort of defect wasn't checked systematically, but donors' levels deeper than 0.1 eV were 0.3 eV from measured ones on average, and anion vacancies' 0.5 eV; any level at which the 4f shell of Gd gains or loses an electron is missing, and so is any charge that needs one."}, "notes": ["Charges from +1 to −1 were calculated, in a supercell of 90 atoms whose images lie 11.2 Å apart. There, at one mean-value k-point, away from Γ, VASP relaxed twelve defect structures with PBEsol, and then, with r²SCAN, the best at each charge that the defect held. A relaxation stops, often at its first step in the second functional, once it is predicted to gain under 4 meV more in the first or 8 meV in the second, and that gain is counted. One that runs out of steps may have up to 50 meV left. The size correction (after Kumagai and Oba) uses a static permittivity of 15.5 to 15.9 by axis. Of three sites it is on the one that is lowest at a charge of +1, by 0.02 and 0.32 eV in PBEsol. Its other charges were started only there, and on another site its levels may differ.", "Only the nearest neighbours are listed, so longer bonds may be left out.", "The remaining notes are on the crystal's structure and ground state.", "The gap in r²SCAN is typically 20 to 30% too narrow, by our tests."], "caution": "Some of these results are doubtful; see the notes after them.", "values": {"host_band_gap_eV": 3.51, "stable_charges": [1, 0], "further_charges_may_be_stable": true, "transition_levels": [{"charges": "+1/0", "above_valence_band_eV": 3.49, "below_conduction_band_eV": 0.02, "kind": "shallow donor"}]}, "structure": {"cell": {"a": 3.722, "c": 26.274}, "sites": [["Mg", "2a", 0, 0, 0], ["Mg", "4e", 0, 0, 0.2003], ["Mg", "4e", 0, 0, 0.3964], ["Se", "2b", 0, 0, 0.5], ["S", "4e", 0, 0, 0.1018], ["S", "4e", 0, 0, 0.2989]], "relaxed_in": "r²SCAN", "starting_structure": "a calculated one from the Alexandria database"}, "ground_state": {"method": "r²SCAN", "program": "our DFT code", "energy_above_hull_meV_per_atom": 13, "magnetic_order": "none"}, "notes_on_the_results": {"notes": ["VASP then ran HSE06 on two of the defect's structures and on the perfect cell, with the atoms held. Those are the states that were stable in r²SCAN or might become so, and the hybrid hasn't tested any other charge. The valence-band top is the perfect cell's highest level, moved by r²SCAN's step from its k-point to the true top, and the gap of 3.5 eV is HSE06's by our DFT code.", "As the Fermi level rises through the gap, the defect's charge goes from +1 to 0. (+1/0) is shallow: no deeper state of its electron was found, and a hydrogen-like model with a calculated band mass of 0.35 free-electron masses binds it by roughly 0.019 eV. No negative state was found to be stable in the gap (but no starting structure put a second electron into the first one's distortion).", "Counting from the valence-band top, the study from r²SCAN's energies, in the same gap, has (+1/0) at 3.41 eV. That study's energy at a charge of 0 isn't plain r²SCAN's, whose self-interaction tends to spread a carrier. The trapped electron's energy is taken from its orbital, as calculated in the same structure without that carrier.", "At a charge of +1, it has 5 S at 2.66 to 2.70 Å and 1 Se at 2.82 Å, where Mg had 5 S at 2.56 to 2.63 Å and 1 Se at 2.72 Å.", "The 4f electrons of Gd are held in the core, so any band edge, level or trapping that they would bring is left out. At a charge of −1 the extra electrons spread widely from each of the search's usual starting structures that settled in PBEsol, whose conduction band lies too low. So four distorted starting structures were relaxed again at a k-point where that band lies 0.25 eV higher. None gave a settled structure with those electrons localised in the gap. A DX centre isn't ruled out.", "A shallow level's depth isn't the hybrid's own, since the model takes its mass and permittivity from the study in r²SCAN. HSE06 often makes so wide a gap too narrow, by a few tenths of an eV or, in the widest, by over 2 eV, so levels may lie further from one edge or both than is given, and one just inside the true gap may be missed."]}, "run_times": {"this_property": ["Our DFT code, r²SCAN single point (10 atoms, 49 k-points): 6 s on 4 vCPUs (AMD EPYC).", "Our DFT code, HSE06 single point with band energies (10 atoms, 25 k-points, bands at 4 k-points): 22 s on 16 vCPUs (AMD EPYC).", "Our DFT code, r²SCAN single point with band energies (10 atoms, 144 k-points, bands at 4 k-points): 6 s on 4 vCPUs (AMD EPYC).", "Our DFT code, r²SCAN DFPT Γ-point phonons, permittivity and Born charges with their ground state (10 atoms, 49 k-points, further k-points of its own for the field's response): 23 s on 16 vCPUs (Intel Xeon).", "pydefect, finite-size charge corrections, 19 runs: 2 to 6 s each on 4 vCPUs (AMD EPYC), summing to 61 s.", "Its runs, timed or not, include those on the perfect crystal, and the semilocal search for the defect's structures."]}}